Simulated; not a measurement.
{"film": "amorphous SiO₂ of low density", "gas": "NH₃", "method": "Plane-wave PAW DFT in VASP 6.6.1, at Γ, in fixed periodic cells with one neutral molecule or atom of the gas. The learned potential PET-MAD-S 1.6, with D3, proposed the sites and paths, and chose the optimiser's steps. Any structure here was then relaxed on r²SCAN+rVV10's own forces, with a cutoff of 400 eV and VASP's standard PAW datasets for most non-metals. Those settings also gave the vibrations, and leave multiple bonds such as N₂'s about 1% too long. Energies are single points at those structures, with more accurate datasets and a cutoff of 600 eV, in r²SCAN+rVV10, rev-vdW-DF2, PBE0-D3(BJ) and r²SCAN. The last lacks long-range dispersion, and any of them may prefer another site or path than the first's. Spin is assumed to be absent. Energies have no zero-point or thermal term, unless they say so.", "cells": "The film is modelled by 5 periodic cells, with no surface, which were chosen from 12 for a low energy and a wide gap. Each was built from chosen groups, with no dangling bond, by Wooten, Winer and Weaire's bond switching on our own rough springs, at a chosen 1.8 g/cm³, so its chemistry is assumed, and a deposited film has more defects. The learned potential PET-MAD-S 1.6 then relaxed each, with or without a brief anneal, and kept whichever of 60 or more local disturbances lowered it, and r²SCAN+rVV10 relaxed it to zero stress. This case tried 5 of them, with their atoms relaxed again in VASP.", "check_against_measurements": "This case has no verdict of its own. r²SCAN+rVV10's medians, with zero-point energy, were compared with measurements by marks that were set beforehand. Plain, melt-quenched amorphous SiO₂ passes, against silica glass. For He, Ne, H₂, O₂, Ar and N₂ the barriers to diffusion are off by 0.11 eV (14%) on average, and the permeabilities, at 200 to 1,000 °C, by a factor of 5. With Kr too, the permeabilities' activation energies are off by 0.16 eV (19%). Ar's barriers are too high, and O₂'s and N₂'s too low. SiO₂ of ordinary density that was built by bond switching is too open: its permeabilities are about 30 times too high, and their activation energies just miss their mark of 25%. A looser set of four barriers to diffusion, whose real films may differ from these cells, is off by 44%, and misses its mark of 35%. He's in amorphous ZrSiO₄ is within 1%, and water's is too low by under 10% in SiO₂ and by about a quarter in porous SiCOH, but H₂'s in hydrogenated carbon is six times too high. Against membranes that probably have pores or defects, with no mark, the activation energies of He and H₂ in SiC:H are six to eight times too high, and in the most methylated SiCOH, He's is about 20% too high and CO₂'s a third of the measured one. So a deposited film may pass a gas far more easily than these cells do.", "known_errors": "These are of the barrier to permeation in r²SCAN+rVV10, with percentages of the values' mean size. A case's cells scatter by 0.42 eV (37%) on average, as a standard deviation, so a median of five is itself rough. In cells of 22 films, nearly all of light elements, eight k-points or single points in a second code (our DFT code) each moved it by under 0.01 eV (under 1%) on average. Relaxing at the final settings moved it by 0.02 eV (1%), mostly through one cell that fell by a fifth. In the learned potential, eight copies of the cell with one molecule lowered it by 0.04 eV (3%) on average, and by up to 0.12 eV, in the 20 that converged. A harder search from another seed gave the same value, to 0.03 eV, in 24 of 28 cells, a lower one in two, a higher one in one, and no path in one. ", "film_alone": {"atoms_in_a_cell": {"Si": 36, "O": 72}, "density_g_per_cm3": 1.95, "median_gap_at_Γ_eV": {"r²SCAN+rVV10": 6.31, "rev-vdW-DF2": 5.48, "PBE0-D3(BJ)": 8.24, "r²SCAN": 6.42}}, "definitions": "A cell's path is the lowest that was found on which the gas can go on without end, in any one direction, through the periodic film. A window is a narrow place between two voids, and a top is a maximum of the energy along a path. The barrier to permeation is the highest top's energy minus the free gas's, and is negative where the whole path lies below that. The barrier to diffusion is that top's energy minus the cell's lowest site's, for a gas that has come to equilibrium among the sites. The gas has to stay whole, with no new covalent bond, though it may bind to a metal's ion, and H₂O, NH₃, HF and H₂ to any cation. Nothing here includes pinholes, cracks, grain boundaries, pores wider than a cell or transport after a reaction, any of which can carry far more in a real film. The potential searched the windows, dropping any hop in which the gas reacts, and it alone shows that a path joins up. DFT converged those of its tops that could be the highest, and their rivals, and then relaxed to both sides of the highest. A ring is a loop of the film's bonds at that top. The gas is followed in straight lines from the top to the minima on both sides, and may cross the smallest ring well before or after the top, which counts only if that ring is still whole. A larger ring is also named if one was found around the gas at the top. A top's lowest vibration is taken for the one along the path, and is left out. The gas's vibrations are harmonic, with the film held. One whose force constant is negative or under 0.05 eV/Å² is listed as soft, and is raised to that wherever it's used. The film's strain energy is that of its atoms as they stand, with the gas taken away, minus the relaxed film's. Two of the film's atoms count as bonded up to 0.33 Å beyond their covalent radii's sum, but not a metal to a metal, Si or Ge, nor two cations that only share an edge. A bond is listed as broken or made only if their distance also changes by more than 0.5 Å.", "cells_with_a_value": 5, "doubts": ["Some of these results are doubtful; see the notes after them."], "median_barrier_to_permeation_eV": {"r²SCAN+rVV10": -0.17, "rev-vdW-DF2": -0.09, "PBE0-D3(BJ)": -0.16, "r²SCAN": 0.01}, "methods_with_dispersion_agree_on_that": {"on_the_sign": true, "spread_eV": 0.08, "as_a_percent_of_r²SCAN+rVV10's": 47}, "median_barrier_to_diffusion_eV": {"r²SCAN+rVV10": 0.65, "rev-vdW-DF2": 0.64, "PBE0-D3(BJ)": 0.67, "r²SCAN": 0.66}, "r²SCAN+rVV10's_medians_with_the_gas's_zero-point_energy_eV": {"permeation": -0.1, "diffusion": 0.55}, "rough_permeability": {"about": "By transition-state theory at each cell's highest top alone: (kT/h) × (q_top/q_gas) × exp(−E/kT) × L²/(3V) ÷ RT. E is the barrier to permeation with no zero-point energy, L the path's repeat and V the cell's volume. q_top is the partition function of the gas's vibrations there, less the lowest, and q_gas the free ideal gas's in a unit volume, both from the bottoms of their wells. Every method takes r²SCAN+rVV10's vibrations. For a dilute gas, the flux through a film is this times the difference in pressure, divided by the thickness. It leaves out other paths and tops, tunnelling, the film's own motion and any change in the film on heating. It's therefore uncertain by a power of ten at best, and by many where the barrier is high, the film is cold or the cells differ. At 25 °C the median cell's lowest site would be half full at about 1e2 Pa, above which the gas isn't dilute and this may not hold.", "median_log10_of_mol_per_m_s_Pa": {"25 °C": {"r²SCAN+rVV10": -13.0, "rev-vdW-DF2": -14.4, "PBE0-D3(BJ)": -13.2, "r²SCAN": -16.0}, "200 °C": {"r²SCAN+rVV10": -13.6, "rev-vdW-DF2": -14.5, "PBE0-D3(BJ)": -13.7, "r²SCAN": -15.5}, "400 °C": {"r²SCAN+rVV10": -13.8, "rev-vdW-DF2": -14.4, "PBE0-D3(BJ)": -13.9, "r²SCAN": -15.1}, "900 °C": {"r²SCAN+rVV10": -13.8, "rev-vdW-DF2": -14.2, "PBE0-D3(BJ)": -13.9, "r²SCAN": -14.6}}, "r²SCAN+rVV10's_in_each_cell": {"25 °C": [-13.0, -11.9, -13.0, -19.7, -11.8], "200 °C": [-13.6, -12.8, -13.6, -18.0, -12.8], "400 °C": [-13.8, -13.2, -13.8, -17.0, -13.2], "900 °C": [-13.8, -13.4, -13.8, -15.9, -13.4]}}, "by_cell": {"cell 1": {"search": "The potential tried 69 windows and relaxed 34 hops among 70 sites, in 22,375 force calls. The path repeats after 12.0 Å. DFT was run at 3 of its 7 tops, and at 2 of rival paths.", "highest_top": {"energy_above_the_free_gas_eV": {"r²SCAN+rVV10": -0.16, "rev-vdW-DF2": -0.06, "PBE0-D3(BJ)": -0.14, "r²SCAN": 0.03}, "r²SCAN+rVV10": {"it_is": "the highest of a few structures that were relaxed across the path, as no saddle converged near the proposed one", "zero-point_energy_above_the_free_gas's_eV": 0.06, "gas's_wavenumbers_per_cm": [100, 170, 210, 230, 300, 1040, 1640, 1660, 3470, 3590, 3600], "gas's_bonds_Å": [1.017, 1.017, 1.017], "nearest_contacts_Å": "H···O 2.21, H···O 2.22, H···O 2.34, H···O 2.56, H···O 2.60, H···O 2.76", "gas's_Bader_charge": 0.01, "from_its_centre_to_the_untouched_film's_nearest_atom_Å": 2.74, "film's_largest_move_Å": "O 0.17", "film's_strain_energy_eV": 0.07, "film's_bonds_changed": "none", "gas's_atoms_from_its_centre_Å": "N -0.05 -0.02 0.05; H 0.29 -0.81 -0.50; H -0.43 0.65 -0.62; H 0.78 0.41 0.46", "film's_atoms_within_4_Å_of_that_centre": "O -2.60 0.87 -0.95; O 1.76 -0.51 2.38; O -1.89 1.89 1.37; O 1.67 -1.69 -1.99; O 2.09 -2.33 0.49; O 0.44 1.72 2.69; Si -3.13 1.40 0.47; Si -1.16 1.93 2.80; Si 2.78 -1.53 1.72; O 0.42 -0.24 -3.74; Si 1.40 0.64 3.44; Si 2.64 -2.53 -1.02; Si -3.27 -0.02 -2.11; O -2.20 0.08 -3.31; O -3.83 0.07 1.07; Si 1.81 -0.97 -3.43"}}, "barrier_to_diffusion_eV": {"r²SCAN+rVV10": 0.52, "rev-vdW-DF2": 0.56, "PBE0-D3(BJ)": 0.55, "r²SCAN": 0.52}, "the_step_across_that_top_in_r²SCAN+rVV10": {"gas's_move_Å": 5.0, "film's_largest_move_Å": 0.1, "smallest_ring_found_that_the_gas_passes_through": "Si₈O₈", "top_above_the_minima_on_its_two_sides,_at_the_relaxations'_settings_eV": [0.32, 0.31]}}, "cell 2": {"search": "The potential tried 72 windows and relaxed 44 hops among 72 sites, in 30,432 force calls. The path repeats after 12.5 Å. DFT was run at 5 of its 6 tops, and at 10 of rival paths.", "highest_top": {"energy_above_the_free_gas_eV": {"r²SCAN+rVV10": -0.22, "rev-vdW-DF2": -0.17, "PBE0-D3(BJ)": -0.2, "r²SCAN": -0.03}, "r²SCAN+rVV10": {"it_is": "the highest of a few structures that were relaxed across the path, as no saddle converged near the proposed one", "zero-point_energy_above_the_free_gas's_eV": 0.06, "gas's_wavenumbers_per_cm": [100, 160, 180, 230, 270, 1050, 1640, 1650, 3460, 3590, 3590], "gas's_bonds_Å": [1.017, 1.017, 1.017], "nearest_contacts_Å": "H···O 2.28, H···O 2.38, H···O 2.41, H···O 2.74, H···O 2.79, H···Si 3.16", "gas's_Bader_charge": 0.01, "from_its_centre_to_the_untouched_film's_nearest_atom_Å": 2.79, "film's_largest_move_Å": "O 0.36", "film's_strain_energy_eV": 0.06, "film's_bonds_changed": "none", "gas's_atoms_from_its_centre_Å": "N 0.00 0.05 -0.05; H -0.80 -0.59 -0.05; H 0.83 -0.54 -0.12; H 0.03 0.48 0.87", "film's_atoms_within_4_Å_of_that_centre": "O -0.96 2.64 0.88; O -1.07 -2.68 -0.91; O 2.68 1.26 0.80; O 1.55 -2.83 -0.16; O 1.25 3.07 -0.51; O -2.37 0.92 2.22; Si -0.21 3.62 -0.17; Si 0.16 -3.62 -0.43; Si -2.41 2.39 1.50; Si 2.61 2.80 0.29; O -3.79 0.14 -0.87; O -2.60 -1.43 -2.64; Si 3.28 0.68 2.18"}}, "barrier_to_diffusion_eV": {"r²SCAN+rVV10": 0.78, "rev-vdW-DF2": 0.84, "PBE0-D3(BJ)": 0.78, "r²SCAN": 0.78}}, "cell 3": {"search": "The potential tried 72 windows and relaxed 84 hops among 69 sites, in 57,529 force calls. The path repeats after 12.1 Å. DFT was run at 3 of its 9 tops, and at 4 of rival paths.", "highest_top": {"energy_above_the_free_gas_eV": {"r²SCAN+rVV10": -0.17, "rev-vdW-DF2": -0.09, "PBE0-D3(BJ)": -0.16, "r²SCAN": 0.01}, "r²SCAN+rVV10": {"it_is": "a converged saddle", "zero-point_energy_above_the_free_gas's_eV": 0.07, "gas's_wavenumbers_per_cm": ["soft", 130, 230, 260, 330, 1090, 1640, 1650, 3460, 3570, 3590], "gas's_bonds_Å": [1.017, 1.018, 1.019], "nearest_contacts_Å": "H···O 2.24, H···O 2.41, H···O 2.41, H···O 2.60, N···O 2.84, H···Si 2.94", "gas's_Bader_charge": 0.02, "from_its_centre_to_the_untouched_film's_nearest_atom_Å": 2.58, "film's_largest_move_Å": "O 0.22", "film's_strain_energy_eV": 0.14, "film's_bonds_changed": "none", "gas's_atoms_from_its_centre_Å": "N -0.01 -0.06 -0.03; H -0.55 0.74 -0.38; H -0.22 -0.14 0.96; H 0.96 0.21 -0.10", "film's_atoms_within_4_Å_of_that_centre": "O -1.55 -2.15 0.87; O 1.07 -2.68 0.14; O 1.61 1.67 -1.91; Si -0.50 -3.03 -0.02; O -0.44 2.91 -0.90; O 3.53 0.52 -0.35; Si 1.08 3.13 -1.40; O -0.95 -3.18 -1.59; Si 3.15 1.18 -1.80; Si -2.95 -1.90 1.62"}}, "barrier_to_diffusion_eV": {"r²SCAN+rVV10": 0.65, "rev-vdW-DF2": 0.64, "PBE0-D3(BJ)": 0.67, "r²SCAN": 0.66}, "the_step_across_that_top_in_r²SCAN+rVV10": {"gas's_move_Å": 3.6, "film's_largest_move_Å": 0.3, "smallest_ring_found_that_the_gas_passes_through": "Si₉O₉", "top_above_the_minima_on_its_two_sides,_at_the_relaxations'_settings_eV": [0.52, 0.19]}}, "cell 4": {"search": "The potential tried 69 windows and relaxed 105 hops among 82 sites, in 66,733 force calls. The path repeats after 17.0 Å. DFT was run at 2 of its 14 tops, and at 2 of rival paths.", "highest_top": {"energy_above_the_free_gas_eV": {"r²SCAN+rVV10": 0.18, "rev-vdW-DF2": 0.32, "PBE0-D3(BJ)": 0.25, "r²SCAN": 0.4}, "r²SCAN+rVV10": {"it_is": "a converged saddle", "zero-point_energy_above_the_free_gas's_eV": 0.1, "gas's_wavenumbers_per_cm": [190, 230, 310, 360, 390, 1110, 1630, 1640, 3500, 3600, 3660], "gas's_bonds_Å": [1.01, 1.015, 1.017], "nearest_contacts_Å": "H···O 2.16, H···O 2.18, H···O 2.37, H···O 2.43, H···O 2.46, H···O 2.47", "gas's_Bader_charge": 0.01, "from_its_centre_to_the_untouched_film's_nearest_atom_Å": 2.26, "film's_largest_move_Å": "O 0.31", "film's_strain_energy_eV": 0.33, "film's_bonds_changed": "none", "gas's_atoms_from_its_centre_Å": "N -0.06 0.00 -0.03; H 0.26 0.95 0.07; H -0.08 -0.41 0.90; H 0.67 -0.49 -0.54", "film's_atoms_within_4_Å_of_that_centre": "O -0.76 -2.44 -0.27; O 1.76 1.38 -1.43; Si -1.87 -1.79 -1.27; O -2.87 -0.85 -0.46; O -0.58 -1.96 2.34; O -1.34 0.55 2.79; O -0.64 2.72 1.53; O -0.07 3.05 -0.98; O -1.39 -1.20 -2.71; Si -1.91 1.88 2.06; O -2.96 1.42 0.91; Si -1.06 -3.02 1.22; Si 1.00 2.63 -2.11; Si 0.35 3.51 0.54; Si 3.29 0.95 -1.42; O 3.42 -0.64 -1.32; Si -1.13 -0.90 3.44; O 1.92 3.18 0.92; Si -3.82 0.28 0.12"}}, "barrier_to_diffusion_eV": {"r²SCAN+rVV10": 0.95, "rev-vdW-DF2": 1.02, "PBE0-D3(BJ)": 1.0, "r²SCAN": 0.95}, "the_step_across_that_top_in_r²SCAN+rVV10": {"gas's_move_Å": 3.6, "film's_largest_move_Å": 0.5, "smallest_ring_found_that_the_gas_passes_through": "Si₉O₉", "top_above_the_minima_on_its_two_sides,_at_the_relaxations'_settings_eV": [0.7, 0.57]}}, "cell 5": {"search": "The potential tried 76 windows and relaxed 155 hops among 100 sites, in 72,529 force calls. The path repeats after 12.3 Å. DFT was run at 6 of its 12 tops, and at 10 of rival paths.", "highest_top": {"energy_above_the_free_gas_eV": {"r²SCAN+rVV10": -0.23, "rev-vdW-DF2": -0.18, "PBE0-D3(BJ)": -0.2, "r²SCAN": -0.05}, "r²SCAN+rVV10": {"it_is": "the highest of a few structures that were relaxed across the path, as no saddle converged near the proposed one", "zero-point_energy_above_the_free_gas's_eV": 0.06, "gas's_wavenumbers_per_cm": [120, 150, 170, 230, 280, 1070, 1630, 1650, 3460, 3570, 3600], "gas's_bonds_Å": [1.016, 1.018, 1.019], "nearest_contacts_Å": "H···O 2.33, H···O 2.37, H···O 2.45, H···O 2.57, H···O 2.82, H···Si 2.99", "gas's_Bader_charge": 0.0, "from_its_centre_to_the_untouched_film's_nearest_atom_Å": 2.8, "film's_largest_move_Å": "O 0.14", "film's_strain_energy_eV": 0.04, "film's_bonds_changed": "none", "gas's_atoms_from_its_centre_Å": "N 0.04 -0.02 0.05; H -0.44 -0.76 -0.46; H -0.69 0.59 0.40; H 0.56 0.50 -0.64", "film's_atoms_within_4_Å_of_that_centre": "O -1.26 -1.55 2.14; O 1.59 2.61 0.10; O -0.28 -3.04 0.02; O 2.02 -0.26 -2.34; O -1.14 3.06 -0.15; Si -0.54 -2.92 1.61; Si 0.32 3.59 0.41; O 1.81 -2.80 -1.55; Si -1.08 -0.93 3.63; O 0.90 -3.11 2.31"}}, "barrier_to_diffusion_eV": {"r²SCAN+rVV10": 0.5, "rev-vdW-DF2": 0.55, "PBE0-D3(BJ)": 0.51, "r²SCAN": 0.49}, "the_step_across_that_top_in_r²SCAN+rVV10": {"gas's_move_Å": 2.9, "film's_largest_move_Å": 0.2, "smallest_ring_found_that_the_gas_passes_through": "Si₉O₉", "top_above_the_minima_on_its_two_sides,_at_the_relaxations'_settings_eV": [0.23, 0.01]}}}, "notes_on_the_results": {"doubts": ["The relaxations from the two sides of cell 2's highest top ended in about the same place, so DFT hasn't shown what it joins.", "The search in cell 4 stopped at its limit, so a lower path is more likely to have been missed there.", "In cell 5, r²SCAN+rVV10 confirmed no saddle at 1 of the path's tops, and slid well aside and below the proposal there, so the value may be too low.", "The search in cell 5 stopped at its limit, so a lower path is more likely to have been missed there."]}, "run_times": ["r²SCAN+rVV10 relaxation and vibrations of the free gas, in VASP (4 atoms): 650 s on 16 vCPUs (Intel Xeon).", "single points in r²SCAN+rVV10, then rev-vdW-DF2, then r²SCAN, then PBE0-D3(BJ), in VASP, 16 runs (4 to 112 atoms): 165 to 2,199 s each on 16 vCPUs (AMD EPYC, Intel Xeon).", "r²SCAN+rVV10 relaxation of the film alone, in VASP, 9 runs (108 atoms): 182 to 2,611 s each on 16 vCPUs (AMD EPYC, Intel Xeon).", "the search for sites and paths with the learned potential PET-MAD-S 1.6, 5 runs (112 atoms): 3,263 to 10,527 s each on 16 vCPUs (AMD EPYC).", "r²SCAN+rVV10 relaxation of the gas at a site, in VASP, 18 runs (112 atoms): 197 to 499 s each on 16 vCPUs (AMD EPYC, Intel Xeon).", "r²SCAN+rVV10 search for the saddle at a top, in VASP, 47 runs (112 atoms): 397 to 3,858 s each on 16 vCPUs (AMD EPYC, Intel Xeon).", "r²SCAN+rVV10 relaxations from both sides of the highest top, in VASP, 5 runs (112 atoms): 1,228 to 2,723 s each on 16 vCPUs (AMD EPYC, Intel Xeon).", "single points in r²SCAN+rVV10, in VASP, 10 runs (108 atoms): 272 to 408 s each on 16 vCPUs (AMD EPYC, Intel Xeon).", "r²SCAN+rVV10 vibrations of the gas in the held film, in VASP, 10 runs (112 atoms): 1,077 to 3,722 s each on 16 vCPUs (AMD EPYC, Intel Xeon)."]}